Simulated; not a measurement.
{"formula": "Zn2(AsO4)(OH)", "space_group": "P-1", "property": "vacancy", "of": {"defect": "O vacancy", "site": ["O", "2i", 0.2384, 0.5349, 0.6414], "charge": 0}, "method": {"name": "r²SCAN supercell, relaxed in a fixed cell", "program": "dft", "known_error": "In 25 pure metals the vacancy's energy was 0.3 eV from the measured one on average and up to 1.1 eV off, and O's in twelve oxides 0.8 eV and up to 1.9; no alloy or metallic compound was checked, and of magnetic compounds only two oxides, whose O vacancies were 0.3 and 0.9 eV too high."}, "notes": ["It is in a supercell of 108 atoms that repeats every 10.4 Å.", "In the compound the chemical potential of O is at most its element's, and wherever it is lower, the vacancy costs less by as much.", "Only the neutral defect was calculated, though in a crystal with a gap a charged one may cost less.", "An element's sites are numbered in the order in which the structure lists them.", "The remaining notes are on the crystal's structure and ground state.", "The gap in r²SCAN is typically 20 to 30% too narrow, by our tests."], "structure": {"cell": {"a": 5.623, "b": 5.815, "c": 6.728, "alpha": 76.57, "beta": 75.97, "gamma": 87.93}, "sites": [["Zn", "2i", 0.0217, 0.2339, 0.3127], ["Zn", "2i", 0.3929, 0.7499, 0.9996], ["H", "2i", 0.4261, 0.4046, 0.3121], ["As", "2i", 0.1687, 0.2539, 0.7748], ["O", "2i", 0.045, 0.7523, 0.996], ["O", "2i", 0.0553, 0.1115, 0.6242], ["O", "2i", 0.2384, 0.5349, 0.6414], ["O", "2i", 0.3526, 0.3906, 0.1983], ["O", "2i", 0.4231, 0.1171, 0.8332]], "relaxed_in": "r²SCAN", "starting_structure": "a measured one from the Crystallography Open Database"}, "values": {"formation_energy_with_its_atom_put_in_its_element_eV": 2.62, "the_same_with_no_atom_moved_eV": 3.27, "element_as": "O₂ molecules", "change_of_net_moment_muB": 0.0}, "ground_state": {"method": "r²SCAN", "program": "dft", "energy_above_hull_meV_per_atom": 0, "magnetic_order": "none"}, "notes_on_the_results": {"notes": ["Of the sites that DFT relaxed, the cheapest is O3.", "Relaxing moves the nearest atoms: 1 As by 0.23 Å inwards; 1 Zn by 0.20 Å outwards.", "The crystal's gap in r²SCAN is 3.15 eV, and the vacancy leaves 2.0 electrons in it, about 0.6 eV above the valence band.", "A learned potential (PET-OMat) gave DFT its first guesses, and found no other low minimum by pushing the atoms around this vacancy. Also relaxed: O5, 0.18 eV higher (its largest move is Zn's 0.29 Å and its highest filled level lies about 0.5 eV above the valence band); O2, 0.20 eV higher (its largest move is As's 0.27 Å and its highest filled level lies about 0.7 eV above the valence band); O1, 0.21 eV higher (its largest move is As's 0.32 Å, its shortest new contact is As–Zn at 2.69 Å and its highest filled level lies about 0.6 eV above the valence band). A further site was relaxed only with that potential, which puts O4 higher, though it can misrank them."]}, "run_times": {"this_property": ["The learned potential PET-OMat, relaxations of a supercell with a vacancy (107 atoms, 5 defect positions): 7.2 min on 16 vCPUs (AMD EPYC).", "r²SCAN relaxation in a fixed cell, 6 runs (8 k-points): from 34 s (108 atoms, 5 steps) to 1.7 min (107 atoms, 10 steps) on 16 vCPUs (AMD EPYC), summing to 5.9 min.", "r²SCAN single point, 16 runs: from 12 s (18 atoms, 108 k-points) to 53 s (107 atoms, 8 k-points, spin-polarised) on 16 vCPUs (AMD EPYC), summing to 11 min.", "r²SCAN single point (18 atoms, 48 k-points): 12 s on 4 vCPUs (AMD EPYC).", "Together these used 6.5 vCPU-hours.", "Its runs, timed or not, include those on the perfect crystal, but not any shared ones behind its element's energy."]}}